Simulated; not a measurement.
{"step": "chain-C6* → 2 CCC*", "abbreviations": {"chain-C6": "a chain of bare carbon atoms, C6"}, "face": "Ru(10-15)", "about": "Part of a survey of atoms and small clusters of C, B, Si and P, some with N or O, which a precursor or co-reactant might leave in the thermal atomic layer deposition of Ru on itself. The slab was cut from the crystal at rev-vdW-DF2's lattice (a = 2.711, c = 4.276 Å), and is 7.2 Å thick, with its lowest 50% of atoms held. It has narrow (0001) terraces, between steps of both close-packed sorts. In rev-vdW-DF2's tests of this slab with Cl, CO and an adatom, a finer k-mesh than the energies' moved an energy of adsorption by up to 0.01 eV (0.6%), a wider cell (where the site was the same) by 0.01 eV (0.6%), and more held layers by 0.13 eV (7.0%), where the percentages are of those energies' mean size.", "method": "Plane-wave PAW DFT in our DFT code. rev-vdW-DF2 made the structures and vibrations, from starts that learned potentials proposed, and r²SCAN+rVV10, optB88-vdW and RPBE are single points on those structures. optB88-vdW is close kin to rev-vdW-DF2, so their agreement shows little, and RPBE has no dispersion, so it binds large fragments too weakly. A star marks what is adsorbed. Each fragment is alone in its cell on a clean face, where a film that grows is crowded and rough. Energies are electronic, with no zero-point energy unless they say so. The slab is Ru80, with its lowest 40 atoms held, in a cell of 1.35 nm² by 22.5 Å, with a dipole correction. Its k-mesh is 2×2 shifted for structures and 3×3 for energies, which are extrapolated from a Gaussian smearing of 0.2 eV. Each energy had a search for lower electronic states. rev-vdW-DF2's also tested for a magnet, and the other methods have spin only where it found one. Wavenumbers are with the slab held still, so by the reduced mass the stretch of a bond to one of its atoms is too low, by up to about half where that atom is much the lighter. Reactants and products are each at their lowest found, and apart, from runs that aren't among those timed here. Atoms count as bonded within 1.22 times the sum of their covalent radii plus 0.1 Å, and hollows of different stacking aren't told apart.", "search": "The learned potential PET-MAD began 18 scans and 40 guesses with the bonds half made, and refined the lowest, which it also tried at 24 other places. Another learned potential climbed from 32 copies of the lowest tops. DFT tried 3 of the lowest paths, and a lower one may exist. Moves between sites and conformers are taken to be faster than the step. One calculator jumped between all these structures, which is the likely cause of any warning on its trajectory's energy.", "known_errors": ["Against 15 barriers of small molecules on Ru, Rh, Ir and NiAl, derived from measurements (three are those of functionals that match molecular beams, one of them RPBE), the mean absolute error was 0.41 eV (46% of the mean size) in rev-vdW-DF2, 0.50 (55%) in r²SCAN+rVV10, 0.35 (39%) in optB88-vdW and 0.16 (18%) in RPBE. On average rev-vdW-DF2 put the 7 from the gas 0.56 eV (77%) too low, the 5 splittings on the surface 0.29 eV (31%) too low and the 3 recombinations 0.28 eV (22%) too high. In rev-vdW-DF2, 29 differences between them of over 0.2 eV (0.87 on average) were 58% off, and 86% had the right sign. So rev-vdW-DF2 missed our pass mark (0.2 eV and 25%, with differences under 50% off and 85% right in sign). RPBE met it. Trends between faces are barely tested. No measured case had a halogen, a precursor or a large ligand, or was on Mo or a silicide.", "No measured case had B, Si, P, a bare cluster or a C–C scission, and the error in an energy of formation grows with each atom.", "A random 162 steps were searched again on PET-MAD alone, about three times as hard and from another seed. In rev-vdW-DF2 its top was over 0.1 eV lower (about 14% of a typical barrier) in 24, and that much higher in 11. Only 10 of the lower ones were converged saddles that lead to the products, and those were at most 0.5 eV lower.", "As a test of the program alone, VASP made r²SCAN+rVV10 single points on the same structures for 1099 steps of smaller fragments without spin. Its barriers differed from our DFT code's by a mean 0.004 eV (0.6% of their mean size), and by at most 0.03."], "outcome": "The top is a saddle that was converged on DFT's forces, with a negative curvature along its mode. DFT relaxations from its two sides gave the structures before and after it. Those could stop at 0.05 eV/Å, so either may be a shelf and no true minimum.", "top_above_the_reactants_eV": {"rev-vdW-DF2": 1.05, "r²SCAN+rVV10": 1.24, "optB88-vdW": 1.03, "RPBE": 1.02, "range": "0.22 eV, 20% of their mean size (0.21 eV without RPBE)"}, "reaction_energy_eV": {"rev-vdW-DF2": 0.04, "r²SCAN+rVV10": 0.11, "optB88-vdW": -0.03, "RPBE": -0.07, "range": "0.18 eV, of values near zero (0.14 eV without RPBE)", "signs": "differ, but only by RPBE's"}, "rates": {"about": "By transition-state theory, at kT/h over the highest in free energy of the top and the two sides, with no tunnelling, diffusion or count of equivalent paths. Where two fragments meet, a constant is per site, and is to be multiplied by both coverages. The adsorbate's atoms vibrate harmonically on a rigid slab, with imaginary modes and those under 50 cm⁻¹ raised to that, which understates the entropy of what is loosely bound.", "°C": [200, 300, 400], "forward": {"rev-vdW-DF2_zero_point_change_to_the_top_eV": -0.07, "rev-vdW-DF2_prefactor_over_the_top_at_300_°C_per_s": "8.3e+12", "log10_rate_constant_per_s": {"rev-vdW-DF2": [2.4, 4.3, 5.6], "r²SCAN+rVV10": [0.4, 2.6, 4.2], "optB88-vdW": [2.6, 4.5, 5.8], "RPBE": [2.7, 4.5, 5.8], "range": [2.3, 1.9, 1.6], "range_without_RPBE": [2.2, 1.9, 1.6]}}, "backward": {"rev-vdW-DF2_zero_point_change_to_the_top_eV": -0.01, "rev-vdW-DF2_prefactor_over_the_top_at_300_°C_per_s": "2.8e+12", "log10_rate_constant_per_s": {"rev-vdW-DF2": [1.8, 3.7, 5.0], "r²SCAN+rVV10": [0.6, 2.6, 4.1], "optB88-vdW": [1.3, 3.2, 4.6], "RPBE": [1.0, 3.0, 4.4], "range": [1.2, 1.1, 0.9], "range_without_RPBE": [1.2, 1.1, 0.9]}}}, "in_rev-vdW-DF2": {"apart": {"chain-C6*": "C to 4 Ru (×2); C to 2 Ru (×4)", "CCC*": "C to 3 Ru (×2); C to 2 Ru"}, "along_the_path": {"before": {"eV_against_the_top_on_the_structures_mesh": -0.48, "parting_C3–C4_Å": 1.49, "bonded": "C to 3 Ru (×2); C to 2 Ru (×4)"}, "top": {"eV_against_the_top_on_the_structures_mesh": 0.0, "parting_C3–C4_Å": 1.99, "bonded": "C to 3 Ru (×2); C to 2 Ru (×4)"}, "after": {"eV_against_the_top_on_the_structures_mesh": -0.7, "parting_C3–C4_Å": 3.0, "bonded": "C to 3 Ru (×4); C to 2 Ru (×2)"}}, "at_the_top": {"bonds_to_the_slab_Å": {"C1–Ru(s)": [2.03, 2.06, 2.12], "C2–Ru(s)": [2.16, 2.29], "C3–Ru(s)": [2.06, 2.14], "C4–Ru(s)": [2.06, 2.14], "C5–Ru(s)": [2.16, 2.29], "C6–Ru(s)": [2.03, 2.07, 2.12]}, "own_bonds_Å": {"C1–C2": 1.4, "C2–C3": 1.39, "C4–C5": 1.39, "C5–C6": 1.4}, "bader_charge_e": -1.93, "bader_charges_e": {"C1": -0.4, "C2": -0.32, "C3": -0.25, "C4": -0.25, "C5": -0.32, "C6": -0.4}, "work_function_eV": {"clean": 4.87, "with_it": 5.17}, "d_band_centre_of_the_bonded_atoms_when_clean_eV": -1.47, "largest_move_of_a_slab_atom_Å": 0.15, "wavenumbers_cm-1": "469i 229 306 325 357 374 397 408 469 472 491 492 526 551 955 961 1402 1408", "structure_Å": "C1 0.00 0.00 0.51; C2 -1.39 -0.13 0.63; C3 -2.58 -0.73 0.98; C4 -2.37 -2.72 0.98; C5 -1.07 -3.05 0.63; C6 0.31 -2.88 0.51; Ru(s) 0.00 -0.07 -1.61; Ru(s) 1.35 1.44 0.05; Ru(s) 1.57 -1.28 0.11; Ru(s) -2.40 1.06 -0.86; Ru(s) -2.10 -1.69 -0.88; Ru(s) -4.34 -0.54 -0.08; Ru(s) -4.04 -3.29 -0.08; Ru(s) -1.81 -4.43 -0.86; Ru(s) 0.30 -2.81 -1.61; Ru(s) 1.94 -3.99 0.05"}}, "run_times": ["a search for a fragment's poses with the learned potential PET-MAD (86 atoms): 782 s on 16 vCPUs (Intel Xeon).", "a search for a step's saddles with the learned potential PET-MAD (86 atoms): 265 s on 16 vCPUs (AMD EPYC).", "rev-vdW-DF2 search for a saddle and its ends in our DFT code, with the learned potential PET-MAD choosing the steps (86 atoms): 797 s on 16 vCPUs (AMD EPYC).", "rev-vdW-DF2 relaxation of a slab in our DFT code (80 atoms): 45 s on 16 vCPUs (AMD EPYC).", "rev-vdW-DF2 single point on a slab in our DFT code, with a search for lower electronic states, 3 runs (80 to 86 atoms): 29 to 410 s each on 16 vCPUs (AMD EPYC).", "r²SCAN+rVV10 single point on a slab in our DFT code, with a search for lower electronic states, 2 runs (80 to 86 atoms): 156 to 813 s each on 16 vCPUs (AMD EPYC, Intel Xeon).", "optB88-vdW single point on a slab in our DFT code, with a search for lower electronic states, 2 runs (80 to 86 atoms): 54 to 57 s each on 16 vCPUs (AMD EPYC).", "RPBE single point on a slab in our DFT code, with a search for lower electronic states, 2 runs (80 to 86 atoms): 37 to 47 s each on 16 vCPUs (AMD EPYC).", "searches for saddles and their ends with a learned potential, and not DFT (86 atoms): 8 s on one shared H100.", "rev-vdW-DF2 force constants of an adsorbate by finite differences in our DFT code (86 atoms): 676 s on 16 vCPUs (AMD EPYC)."]}